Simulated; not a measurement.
{"formula": "Rb3RuO3", "space_group": "Cmcm", "property": "orbital make-up of the electronic states", "method": {"name": "r²SCAN, with Löwdin's projections of the states", "program": "our DFT code", "known_error": "In our tests on 61 crystals, our DFT code and VASP agreed within 0.05 eV on a centre and 1 point on a share nine times in ten, but another choice of orbitals often changes a share by 10 to 60% of itself, and typically moves a centre by 0.1 eV, or by 0.3 for an early metal's d and 0.7 for a metal's p."}, "notes": ["Our DFT code projects the states on free atoms' orbitals, made orthogonal by Löwdin's method, and our own script averages over energy, so counts and shares are approximate.", "A shell's centre is the mean energy of the middle 80% of its filled states, over all its element's atoms, and its marks are the means around their 10% and 90% points. Its count includes its share of the bonds, so a formally empty shell has one too.", "What a shell has below the lowest energy that is counted, as in the 2s bands of N, O and F, is left out, so its count can be short.", "Energies are from the valence-band top, and states are counted down to −12 eV, or −17 for Rb 4p. A shell may have gaps between its marks, so its centre is a mean and needn't be a level. Weight in a distant band can pull a mark far out, and the centre too.", "The shares of the highest filled and the lowest empty state are means over any states that are degenerate with them. Those within 0.3 eV can differ, since a flatter band nearby can outweigh that state.", "The rest of the states lies in shells that aren't named, such as most elements' outer s, or in no orbital, as between the atoms. Most metals' empty p shells aren't projected on, so their neighbours' counts and shares take in part of that weight.", "These states are calculated without spin–orbit coupling, which would split Rb 4p.", "The remaining notes are on the crystal's structure and ground state.", "r²SCAN can choose the wrong magnetic order, or give one to a crystal that really has none."], "caution": "The crystal's structure or ground state is in some doubt; see the notes after the results.", "values": {"filled_shells": {"Rb 4p": {"electrons_per_atom": 5.9, "centre_eV": -12.15, "lower_mark_eV": -12.6, "upper_mark_eV": -11.9}, "Ru 4d": {"electrons_per_atom": 6.3, "centre_eV": -3.21, "lower_mark_eV": -6.2, "upper_mark_eV": -0.2}, "O 2p": {"electrons_per_atom": 5.0, "centre_eV": -4.29, "lower_mark_eV": -6.1, "upper_mark_eV": -2.3}}, "shares_within_0.3_eV_of_the_valence_band_top_percent": {"Ru 4d": 64, "O 2p": 32, "the rest": 4}, "shares_within_0.3_eV_of_the_conduction_band_bottom_percent": {"Ru 4d": 60, "O 2p": 31, "the rest": 9}, "shares_of_the_highest_filled_state_percent": {"Ru 4d": 62, "O 2p": 35, "the rest": 3}, "shares_of_the_lowest_empty_state_percent": {"Ru 4d": 67, "O 2p": 27, "the rest": 6}}, "structure": {"cell": {"a": 9.418, "b": 11.452, "c": 5.821}, "sites": [["Rb", "4c", 0, 0.1086, 0.25], ["Rb", "8g", 0.2018, 0.3856, 0.25], ["Ru", "4c", 0, 0.7007, 0.25], ["O", "4c", 0, 0.8644, 0.25], ["O", "8g", 0.176, 0.6376, 0.25]], "relaxed_in": "r²SCAN", "starting_structure": "a calculated one from the Alexandria database"}, "ground_state": {"method": "r²SCAN", "program": "our DFT code", "energy_above_hull_meV_per_atom": 0, "magnetic_order": "antiferromagnetic"}, "notes_on_the_results": {"notes": ["The highest energy at which Rb 4p holds most of the states is −11.82 eV, and the next band begins 5.35 eV above that.", "The remaining notes are on the crystal's structure and ground state.", "Without a U, the gap in r²SCAN of a compound with moments on an open d shell can be several times too narrow.", "The ground state leaves out spin–orbit coupling, which is strong on Ru, and can change or remove the moments, and with them the order and any gap."]}, "run_times": {"this_property": ["Our DFT code, r²SCAN single point with density of states (14 atoms, 80 k-points, 640-point k-mesh for the density of states, spin-polarised): 82 s on 16 vCPUs (Intel Xeon)."]}}